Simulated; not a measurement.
{"material": "amorphous Si₀.₇Ca₀.₃O₁.₇ on Si", "family": "amorphous insulators on silicon, germanium and other cubic channels", "design": {"channel": "Si", "host": "Si", "guest": "Ca", "share": 0.3, "nitrogen": 0}, "what": "one periodic stack of amorphous Si₀.₇Ca₀.₃O₁.₇ and Si(001), with two interfaces", "formula": "Ca14O96Si121", "method": "A stack is periodic, with two abrupt interfaces on Si(001), and has no native oxide, interlayer, hydrogen or fixed charge. The insulator has just enough extra anions to take the electrons of the faces' cut bonds. The insulator was melted and quenched between the faces by the learned potential PET-MAD, with every mass set to 25 u, under restraints that keep the channel whole, its back bonds free of anions, the anions apart and the film unpolarised. Then r²SCAN relaxed it for up to about eight steps at one k-point, with the channel's inner planes held, and lined up the two sides by the potentials at their atoms. The insulator's edges are medians over 6 cells of the glass alone, which PET-MAD quenched and r²SCAN relaxed. They are from PBE0 with 1/ε∞ of exact exchange, in one snapshot of PET-MAD's zero-point and 300 K vibrations. The channel's edges are HSE06's at r²SCAN's lattice, with the valence edge raised as spin–orbit coupling raises r²SCAN's. The code is our DFT code, but for the channel's lattice and spin–orbit shift and the glass's ε∞, which are VASP's.", "check_against_measurements": {"summary": "This method failed its check, against internal photoemission from one group on 12 channels and photoemission from seven groups on silicon. Between channels, a change in the insulator's conduction edge over the channel's valence edge was 0.68 eV off (root mean square), where 0.5 was allowed and predicting no change gives 0.70. A change of insulator was 0.69 eV off for electrons, against 0.64, and 0.87 for holes, against 0.92. Without silica, both were about twice as far off as predicting no change. Against internal photoemission, the conduction edges of insulators other than silica lay 0.5 eV too low on silicon, on average, and 0.5 eV too high on germanium. Barriers for holes were 0.7 eV too high on average, and Al₂O₃'s and HfO₂'s on silicon 0.9 to 2.3 eV too high. Nine of the alloy channels weren't compared, SiGe among them. The channel's gap, which the barrier for electrons subtracts, is unchecked, as are the density, the permittivity and the bonds.", "properties": {}}, "caveats": ["The potential feels no long-range field, and it sets where the ions near the interface end up, and so the interface's dipole. Melting eight pairs again in r²SCAN moved their mean barriers by up to 0.7 eV, and the standard errors leave that out.", "A stack has a gap if r²SCAN gives it over 0.3 eV at its one k-point. The others are averaged in, and the mean is unsound if they are the majority.", "By our own rule, a cell is partly crystallised if its cations' strongest Bragg peak is over half a perfect crystal's. Glassy ones have 0.15 to 0.4 of it, and some lie between.", "The hybrid's gaps of these glasses can miss those of real films by about 2 eV either way. Silica's is 9.9 eV against a measured 8.9 (Afanas'ev and Stesmans, 2000)."], "against_photoemission": "This very pair wasn't compared. In the check's SiO₂ on Si, the insulator's conduction edge over the channel's valence edge is 0.11 eV below the median of 3 series of measurements (whose values span 0.2 eV), and the barrier for holes is 1.13 eV above the median of 5 series of measurements (whose values span 0.5 eV). This design may miss by another amount.", "this_stack": {"electron_barrier_ev": 3.323, "hole_barrier_ev": 3.783, "r2scan_gap_at_one_k_point_ev": 0.895}, "mean_of_all_stacks": {"electron_barrier_ev": 2.419, "hole_barrier_ev": 4.687, "percent_with_a_gap": 100.0}, "partly_crystallised": false, "strongest_bragg_peak_of_the_cations": 0.184, "mean_atom_of_the_channel_faces": {"bonds_to_insulator_anions": 2.0, "bonds_to_insulator_cations": 0.062, "bonds_along_the_face": 0.0, "share_with_under_four_bonds": 0.0}, "largest_force_left_ev_angstrom": 0.088, "quench_ps": 14.4, "structure_from_learned_potential": {"lattice_angstrom": [[10.88, 0.0, 0.0], [0.0, 10.88, 0.0], [0.0, 0.0, 33.843]], "sites_fractional": [["Si", 0.9861, 0.9925, 0.4078], ["Si", 0.2609, 0.2864, 0.3868], ["Si", 0.0193, 0.537, 0.4021], ["Si", 0.2431, 0.7282, 0.3958], ["Si", 0.4656, 0.0554, 0.4103], ["Si", 0.7125, 0.2004, 0.4067], ["Si", 0.4727, 0.4883, 0.4034], ["Si", 0.7671, 0.7869, 0.4085], ["Si", 0.1058, 0.3907, 0.3577], ["Si", 0.3703, 0.1344, 0.3549], ["Si", 0.1278, 0.8847, 0.3652], ["Si", 0.3859, 0.6268, 0.358], ["Si", 0.6274, 0.3718, 0.3684], ["Si", 0.8763, 0.1284, 0.3655], ["Si", 0.6475, 0.8648, 0.3576], ["Si", 0.8647, 0.6376, 0.3647], ["Si", 0.9942, 0.2488, 0.3217], ["Si", 0.2471, 0.9986, 0.3208], ["Si", 0.0007, 0.7557, 0.3236], ["Si", 0.2511, 0.5034, 0.3199], ["Si", 0.5085, 0.258, 0.3211], ["Si", 0.758, 0.006, 0.3214], ["Si", 0.506, 0.755, 0.3205], ["Si", 0.7484, 0.4991, 0.3252], ["Si", 0.125, 0.125, 0.2813], ["Si", 0.375, 0.375, 0.2813], ["Si", 0.125, 0.625, 0.2813], ["Si", 0.375, 0.875, 0.2813], ["Si", 0.625, 0.125, 0.2813], ["Si", 0.875, 0.375, 0.2813], ["Si", 0.625, 0.625, 0.2813], ["Si", 0.875, 0.875, 0.2813], ["Si", 0.0, 0.0, 0.2411], ["Si", 0.25, 0.25, 0.2411], ["Si", 0.0, 0.5, 0.2411], ["Si", 0.25, 0.75, 0.2411], ["Si", 0.5, 0.0, 0.2411], ["Si", 0.75, 0.25, 0.2411], ["Si", 0.5, 0.5, 0.2411], ["Si", 0.75, 0.75, 0.2411], ["Si", 0.125, 0.375, 0.2009], ["Si", 0.375, 0.125, 0.2009], ["Si", 0.125, 0.875, 0.2009], ["Si", 0.375, 0.625, 0.2009], ["Si", 0.625, 0.375, 0.2009], ["Si", 0.875, 0.125, 0.2009], ["Si", 0.625, 0.875, 0.2009], ["Si", 0.875, 0.625, 0.2009], ["Si", 0.0, 0.25, 0.1607], ["Si", 0.25, 0.0, 0.1607], ["Si", 0.0, 0.75, 0.1607], ["Si", 0.25, 0.5, 0.1607], ["Si", 0.5, 0.25, 0.1607], ["Si", 0.75, 0.0, 0.1607], ["Si", 0.5, 0.75, 0.1607], ["Si", 0.75, 0.5, 0.1607], ["Si", 0.125, 0.125, 0.1205], ["Si", 0.375, 0.375, 0.1205], ["Si", 0.125, 0.625, 0.1205], ["Si", 0.375, 0.875, 0.1205], ["Si", 0.625, 0.125, 0.1205], ["Si", 0.875, 0.375, 0.1205], ["Si", 0.625, 0.625, 0.1205], ["Si", 0.875, 0.875, 0.1205], ["Si", 0.0071, 0.998, 0.0816], ["Si", 0.252, 0.2502, 0.0768], ["Si", 0.9969, 0.5038, 0.0814], ["Si", 0.256, 0.746, 0.0819], ["Si", 0.5027, 0.0006, 0.0776], ["Si", 0.7508, 0.245, 0.082], ["Si", 0.4976, 0.4986, 0.0776], ["Si", 0.7447, 0.7532, 0.0797], ["Si", 0.1257, 0.3916, 0.0397], ["Si", 0.3744, 0.1166, 0.0342], ["Si", 0.1356, 0.8715, 0.0429], ["Si", 0.3714, 0.631, 0.0366], ["Si", 0.6251, 0.3606, 0.0408], ["Si", 0.8798, 0.1221, 0.0435], ["Si", 0.6367, 0.8827, 0.0353], ["Si", 0.8647, 0.6217, 0.0412], ["Si", 0.9738, 0.2789, 0.0079], ["Si", 0.2659, 0.9633, 0.9946], ["Si", 0.0005, 0.7501, 0.008], ["Si", 0.2063, 0.5498, 0.9958], ["Si", 0.5128, 0.2364, 0.9959], ["Si", 0.8126, 0.9719, 0.9975], ["Si", 0.487, 0.7746, 0.9984], ["Si", 0.7609, 0.4714, 0.0017], ["O", 0.4634, 0.3719, 0.8278], ["O", 0.9845, 0.786, 0.5817], ["O", 0.8674, 0.366, 0.7503], ["O", 0.076, 0.756, 0.6536], ["O", 0.384, 0.3321, 0.4795], ["O", 0.8774, 0.8909, 0.4134], ["Si", 0.0912, 0.6959, 0.5615], ["Ca", 0.636, 0.0858, 0.4944], ["Si", 0.7, 0.8761, 0.7116], ["O", 0.7005, 0.5115, 0.9594], ["O", 0.9959, 0.5667, 0.7433], ["O", 0.4551, 0.4331, 0.7505], ["O", 0.0285, 0.0439, 0.4515], ["Si", 0.8049, 0.9589, 0.789], ["O", 0.1707, 0.6635, 0.7834], ["O", 0.091, 0.6483, 0.9823], ["O", 0.5383, 0.4255, 0.5981], ["Si", 0.1536, 0.9956, 0.907], ["O", 0.5875, 0.1651, 0.9607], ["Ca", 0.5467, 0.2344, 0.6519], ["O", 0.8667, 0.9043, 0.8272], ["O", 0.4533, 0.0025, 0.7704], ["Ca", 0.8467, 0.8656, 0.8945], ["O", 0.4416, 0.847, 0.4957], ["O", 0.0212, 0.4964, 0.818], ["Si", 0.4505, 0.3276, 0.784], ["O", 0.4115, 0.4035, 0.6733], ["O", 0.5598, 0.2231, 0.7756], ["Si", 0.3587, 0.8579, 0.4588], ["O", 0.3237, 0.245, 0.7802], ["Si", 0.7448, 0.7663, 0.4778], ["O", 0.7233, 0.7631, 0.6819], ["O", 0.0185, 0.0008, 0.7049], ["O", 0.7421, 0.216, 0.8993], ["O", 0.9212, 0.9526, 0.6385], ["O", 0.4853, 0.0941, 0.8409], ["Ca", 0.1737, 0.7915, 0.7277], ["O", 0.4091, 0.1219, 0.6196], ["Ca", 0.5514, 0.8328, 0.5479], ["O", 0.1863, 0.9884, 0.9552], ["O", 0.7239, 0.527, 0.5648], ["O", 0.7765, 0.5609, 0.7153], ["Si", 0.6902, 0.11, 0.9274], ["O", 0.3649, 0.3861, 0.3994], ["Si", 0.1757, 0.2699, 0.7818], ["O", 0.5486, 0.6782, 0.5893], ["Si", 0.7123, 0.5211, 0.518], ["O", 0.8901, 0.1873, 0.676], ["O", 0.8956, 0.0671, 0.7684], ["O", 0.4184, 0.3696, 0.9032], ["Si", 0.5131, 0.4453, 0.7068], ["O", 0.1245, 0.6002, 0.5955], ["O", 0.4357, 0.9125, 0.4191], ["O", 0.6124, 0.4195, 0.5027], ["O", 0.2366, 0.944, 0.4631], ["O", 0.0549, 0.6206, 0.522], ["Si", 0.1901, 0.9386, 0.5614], ["O", 0.4069, 0.4885, 0.5337], ["O", 0.0081, 0.5234, 0.4496], ["Ca", 0.2658, 0.1016, 0.6672], ["Ca", 0.008, 0.3567, 0.6936], ["O", 0.6021, 0.6029, 0.8932], ["Ca", 0.6067, 0.4049, 0.8757], ["O", 0.0994, 0.9289, 0.7735], ["O", 0.9252, 0.6697, 0.8606], ["O", 0.6989, 0.5579, 0.6399], ["Ca", 0.9349, 0.267, 0.8594], ["O", 0.2163, 0.1559, 0.4965], ["O", 0.4222, 0.3469, 0.9808], ["Si", 0.3147, 0.2116, 0.466], ["Si", 0.4414, 0.9884, 0.7222], ["O", 0.9801, 0.5194, 0.6553], ["Si", 0.2764, 0.4177, 0.6524], ["Ca", 0.9175, 0.5401, 0.9187], ["Si", 0.0923, 0.2464, 0.9308], ["O", 0.876, 0.38, 0.9885], ["O", 0.553, 0.7124, 0.9607], ["O", 0.3101, 0.9323, 0.709], ["Ca", 0.3263, 0.2247, 0.86], ["O", 0.7625, 0.0024, 0.694], ["O", 0.8485, 0.4923, 0.5019], ["Si", 0.0245, 0.8602, 0.6219], ["O", 0.2394, 0.2628, 0.9362], ["Ca", 0.7414, 0.2183, 0.7341], ["Si", 0.09, 0.6019, 0.6427], ["Si", 0.4233, 0.1121, 0.5727], ["Si", 0.9532, 0.5893, 0.4889], ["Si", 0.4112, 0.3979, 0.5732], ["O", 0.6825, 0.0405, 0.7965], ["O", 0.0926, 0.9846, 0.5273], ["O", 0.7678, 0.8592, 0.7544], ["O", 0.5546, 0.8931, 0.7128], ["Si", 0.6215, 0.5572, 0.599], ["O", 0.668, 0.6553, 0.5], ["O", 0.827, 0.4485, 0.8621], ["O", 0.1379, 0.9526, 0.6071], ["O", 0.7994, 0.0447, 0.9559], ["O", 0.433, 0.1238, 0.4531], ["O", 0.2599, 0.4986, 0.9538], ["Si", 0.6871, 0.6185, 0.6831], ["O", 0.109, 0.1749, 0.7497], ["O", 0.1285, 0.2481, 0.8256], ["Ca", 0.0612, 0.8079, 0.8286], ["O", 0.789, 0.71, 0.9331], ["O", 0.7348, 0.2149, 0.4523], ["Si", 0.0369, 0.0423, 0.752], ["O", 0.5479, 0.5889, 0.6988], ["O", 0.0747, 0.1277, 0.9015], ["O", 0.1334, 0.629, 0.3972], ["O", 0.3013, 0.4159, 0.6044], ["O", 0.7098, 0.8931, 0.4979], ["O", 0.2988, 0.7337, 0.4402], ["O", 0.4119, 0.2564, 0.5566], ["O", 0.3147, 0.0155, 0.5578], ["O", 0.1611, 0.4089, 0.763], ["Si", 0.1384, 0.0321, 0.4844], ["O", 0.1939, 0.303, 0.6655], ["Si", 0.0976, 0.5374, 0.7784], ["Si", 0.5405, 0.0881, 0.7978], ["O", 0.2221, 0.2259, 0.4287], ["O", 0.205, 0.7912, 0.5529], ["Si", 0.6586, 0.641, 0.9342], ["O", 0.5482, 0.0556, 0.5545], ["O", 0.8083, 0.5718, 0.7934], ["O", 0.6126, 0.0791, 0.4034], ["O", 0.477, 0.5271, 0.4505], ["O", 0.026, 0.3615, 0.9115], ["O", 0.3807, 0.8706, 0.9812], ["Si", 0.3396, 0.3747, 0.9417], ["Ca", 0.4685, 0.935, 0.8815], ["O", 0.6235, 0.3502, 0.6998], ["O", 0.9165, 0.8627, 0.9877], ["O", 0.2821, 0.0113, 0.8843], ["O", 0.0351, 0.2021, 0.9723], ["Si", 0.4688, 0.4469, 0.4917], ["O", 0.6435, 0.9863, 0.9057], ["O", 0.2182, 0.5528, 0.6644], ["Si", 0.8994, 0.042, 0.6768], ["Si", 0.8555, 0.5127, 0.7515], ["Si", 0.888, 0.5524, 0.8341], ["O", 0.4603, 0.116, 0.6989], ["O", 0.8898, 0.7221, 0.4797], ["O", 0.0646, 0.8889, 0.8916]]}, "structure_after_r2scan": {"lattice_angstrom": [[10.88, 0.0, 0.0], [0.0, 10.88, 0.0], [0.0, 0.0, 33.843]], "sites_fractional": [["Si", 0.9857, 0.9849, 0.4077], ["Si", 0.2575, 0.2827, 0.387], ["Si", 0.0205, 0.5317, 0.4019], ["Si", 0.2433, 0.723, 0.3976], ["Si", 0.4619, 0.0559, 0.408], ["Si", 0.7113, 0.1941, 0.4072], ["Si", 0.4704, 0.4815, 0.4035], ["Si", 0.7667, 0.7819, 0.4077], ["Si", 0.1057, 0.3888, 0.3573], ["Si", 0.3665, 0.1351, 0.3532], ["Si", 0.1293, 0.8796, 0.3664], ["Si", 0.3834, 0.6227, 0.3588], ["Si", 0.6273, 0.368, 0.3697], ["Si", 0.8771, 0.1253, 0.3665], ["Si", 0.646, 0.863, 0.3577], ["Si", 0.8656, 0.6331, 0.3644], ["Si", 0.9927, 0.2466, 0.3216], ["Si", 0.2443, 0.9951, 0.3208], ["Si", 0.001, 0.7539, 0.3237], ["Si", 0.2506, 0.5019, 0.3197], ["Si", 0.5084, 0.2581, 0.3212], ["Si", 0.7578, 0.0055, 0.3218], ["Si", 0.5027, 0.7526, 0.321], ["Si", 0.7469, 0.4964, 0.325], ["Si", 0.125, 0.125, 0.2813], ["Si", 0.375, 0.375, 0.2813], ["Si", 0.125, 0.625, 0.2813], ["Si", 0.375, 0.875, 0.2813], ["Si", 0.625, 0.125, 0.2813], ["Si", 0.875, 0.375, 0.2813], ["Si", 0.625, 0.625, 0.2813], ["Si", 0.875, 0.875, 0.2813], ["Si", 0.0, 0.0, 0.2411], ["Si", 0.25, 0.25, 0.2411], ["Si", 0.0, 0.5, 0.2411], ["Si", 0.25, 0.75, 0.2411], ["Si", 0.5, 0.0, 0.2411], ["Si", 0.75, 0.25, 0.2411], ["Si", 0.5, 0.5, 0.2411], ["Si", 0.75, 0.75, 0.2411], ["Si", 0.125, 0.375, 0.2009], ["Si", 0.375, 0.125, 0.2009], ["Si", 0.125, 0.875, 0.2009], ["Si", 0.375, 0.625, 0.2009], ["Si", 0.625, 0.375, 0.2009], ["Si", 0.875, 0.125, 0.2009], ["Si", 0.625, 0.875, 0.2009], ["Si", 0.875, 0.625, 0.2009], ["Si", 0.0, 0.25, 0.1607], ["Si", 0.25, 0.0, 0.1607], ["Si", 0.0, 0.75, 0.1607], ["Si", 0.25, 0.5, 0.1607], ["Si", 0.5, 0.25, 0.1607], ["Si", 0.75, 0.0, 0.1607], ["Si", 0.5, 0.75, 0.1607], ["Si", 0.75, 0.5, 0.1607], ["Si", 0.125, 0.125, 0.1205], ["Si", 0.375, 0.375, 0.1205], ["Si", 0.125, 0.625, 0.1205], ["Si", 0.375, 0.875, 0.1205], ["Si", 0.625, 0.125, 0.1205], ["Si", 0.875, 0.375, 0.1205], ["Si", 0.625, 0.625, 0.1205], ["Si", 0.875, 0.875, 0.1205], ["Si", 0.0066, 0.9982, 0.0819], ["Si", 0.2523, 0.2499, 0.0772], ["Si", 0.9971, 0.5034, 0.0819], ["Si", 0.2559, 0.7456, 0.0821], ["Si", 0.5021, 0.0003, 0.0778], ["Si", 0.7499, 0.2449, 0.082], ["Si", 0.4969, 0.4979, 0.0779], ["Si", 0.7448, 0.7523, 0.0801], ["Si", 0.1254, 0.3906, 0.0405], ["Si", 0.3714, 0.1146, 0.0344], ["Si", 0.134, 0.871, 0.0436], ["Si", 0.3698, 0.6284, 0.0368], ["Si", 0.6215, 0.359, 0.0409], ["Si", 0.8785, 0.1204, 0.0438], ["Si", 0.6349, 0.8807, 0.0358], ["Si", 0.8637, 0.6194, 0.0419], ["Si", 0.9744, 0.2773, 0.0093], ["Si", 0.2638, 0.96, 0.9954], ["Si", 0.9994, 0.7479, 0.0093], ["Si", 0.204, 0.5474, 0.9966], ["Si", 0.5087, 0.234, 0.9963], ["Si", 0.8098, 0.9688, 0.9987], ["Si", 0.4848, 0.7722, 0.9994], ["Si", 0.7606, 0.4681, 0.0031], ["O", 0.4623, 0.3626, 0.8268], ["O", 0.9849, 0.766, 0.5805], ["O", 0.8623, 0.3511, 0.7499], ["O", 0.0768, 0.7349, 0.6524], ["O", 0.3757, 0.3249, 0.4791], ["O", 0.8767, 0.8841, 0.415], ["Si", 0.0908, 0.6752, 0.5599], ["Ca", 0.6315, 0.0577, 0.4924], ["Si", 0.6948, 0.8574, 0.7111], ["O", 0.7008, 0.5092, 0.9608], ["O", 0.989, 0.5539, 0.7432], ["O", 0.4471, 0.415, 0.7487], ["O", 0.0304, 0.0319, 0.4518], ["Si", 0.7964, 0.9433, 0.788], ["O", 0.1644, 0.6514, 0.783], ["O", 0.0905, 0.6473, 0.9836], ["O", 0.5364, 0.4043, 0.5975], ["Si", 0.1467, 0.9905, 0.908], ["O", 0.5835, 0.1621, 0.9612], ["Ca", 0.5486, 0.2109, 0.6507], ["O", 0.8571, 0.8931, 0.827], ["O", 0.4395, 0.9898, 0.77], ["Ca", 0.8377, 0.861, 0.8948], ["O", 0.4627, 0.8568, 0.4913], ["O", 0.0143, 0.488, 0.8183], ["Si", 0.4442, 0.3142, 0.7836], ["O", 0.4076, 0.3775, 0.6717], ["O", 0.5509, 0.2079, 0.7748], ["Si", 0.3678, 0.8564, 0.4569], ["O", 0.3151, 0.2342, 0.7823], ["Si", 0.7493, 0.7488, 0.4772], ["O", 0.7138, 0.7447, 0.681], ["O", 0.0135, 0.9822, 0.706], ["O", 0.7385, 0.2082, 0.8997], ["O", 0.924, 0.9321, 0.6383], ["O", 0.4791, 0.0821, 0.8404], ["Ca", 0.1642, 0.7799, 0.7282], ["O", 0.4093, 0.1042, 0.6177], ["Ca", 0.5577, 0.8128, 0.5466], ["O", 0.1822, 0.9829, 0.956], ["O", 0.7211, 0.5071, 0.5639], ["O", 0.77, 0.5445, 0.7146], ["Si", 0.685, 0.104, 0.9282], ["O", 0.3622, 0.3793, 0.4009], ["Si", 0.1666, 0.2575, 0.783], ["O", 0.5451, 0.6577, 0.5881], ["Si", 0.7111, 0.5024, 0.517], ["O", 0.8873, 0.1668, 0.6758], ["O", 0.8872, 0.0524, 0.768], ["O", 0.4146, 0.371, 0.9025], ["Si", 0.5072, 0.4233, 0.7052], ["O", 0.1231, 0.5793, 0.5941], ["O", 0.4327, 0.9119, 0.4155], ["O", 0.6095, 0.4034, 0.5015], ["O", 0.2412, 0.9332, 0.4642], ["O", 0.0543, 0.599, 0.5206], ["Si", 0.1916, 0.9184, 0.56], ["O", 0.4069, 0.4724, 0.534], ["O", 0.0033, 0.4962, 0.4482], ["Ca", 0.2657, 0.0802, 0.6643], ["Ca", 0.0049, 0.3371, 0.6927], ["O", 0.6042, 0.599, 0.8945], ["Ca", 0.6015, 0.4029, 0.8753], ["O", 0.0924, 0.9165, 0.7748], ["O", 0.9149, 0.6606, 0.8601], ["O", 0.6951, 0.5389, 0.6388], ["Ca", 0.9256, 0.2565, 0.8613], ["O", 0.2153, 0.1446, 0.4965], ["O", 0.4164, 0.3414, 0.98], ["Si", 0.3094, 0.2034, 0.4652], ["Si", 0.4349, 0.9712, 0.7219], ["O", 0.9797, 0.5003, 0.655], ["Si", 0.2736, 0.3924, 0.6503], ["Ca", 0.9095, 0.5342, 0.9188], ["Si", 0.0882, 0.2425, 0.931], ["O", 0.8746, 0.3759, 0.9897], ["O", 0.5497, 0.7082, 0.9617], ["O", 0.3042, 0.9147, 0.7081], ["Ca", 0.322, 0.2188, 0.8603], ["O", 0.7591, 0.9816, 0.6926], ["O", 0.8477, 0.4709, 0.502], ["Si", 0.0262, 0.8394, 0.6207], ["O", 0.2361, 0.2607, 0.9333], ["Ca", 0.7366, 0.2016, 0.7345], ["Si", 0.0902, 0.5808, 0.6413], ["Si", 0.4257, 0.0913, 0.571], ["Si", 0.9526, 0.5653, 0.4875], ["Si", 0.411, 0.3758, 0.5718], ["O", 0.6712, 0.0221, 0.7936], ["O", 0.0936, 0.9683, 0.5269], ["O", 0.766, 0.8408, 0.7535], ["O", 0.5502, 0.8766, 0.7148], ["Si", 0.6179, 0.5367, 0.5977], ["O", 0.6702, 0.6382, 0.4993], ["O", 0.82, 0.4388, 0.8619], ["O", 0.1404, 0.9306, 0.6061], ["O", 0.7948, 0.0384, 0.9564], ["O", 0.429, 0.1189, 0.4515], ["O", 0.2545, 0.4947, 0.9542], ["Si", 0.6804, 0.5992, 0.6819], ["O", 0.101, 0.1612, 0.751], ["O", 0.1189, 0.2378, 0.8268], ["Ca", 0.0526, 0.7983, 0.8297], ["O", 0.7871, 0.7086, 0.935], ["O", 0.7301, 0.1971, 0.4533], ["Si", 0.0297, 0.0285, 0.7526], ["O", 0.5413, 0.567, 0.6969], ["O", 0.0658, 0.1214, 0.9032], ["O", 0.1298, 0.6304, 0.4044], ["O", 0.2991, 0.389, 0.6025], ["O", 0.7221, 0.8727, 0.5001], ["O", 0.3112, 0.7279, 0.4406], ["O", 0.4148, 0.2353, 0.5542], ["O", 0.3169, 0.9941, 0.5563], ["O", 0.1522, 0.3957, 0.7635], ["Si", 0.14, 0.0198, 0.4845], ["O", 0.189, 0.2798, 0.664], ["Si", 0.0904, 0.5258, 0.7784], ["Si", 0.5304, 0.0731, 0.7968], ["O", 0.2162, 0.2181, 0.4282], ["O", 0.2049, 0.7707, 0.5512], ["Si", 0.6573, 0.6382, 0.9358], ["O", 0.5513, 0.0336, 0.5543], ["O", 0.8009, 0.5571, 0.7926], ["O", 0.6096, 0.0749, 0.401], ["O", 0.4762, 0.5185, 0.4509], ["O", 0.0175, 0.356, 0.9124], ["O", 0.3795, 0.869, 0.9819], ["Si", 0.3351, 0.3727, 0.941], ["Ca", 0.4599, 0.9283, 0.8828], ["O", 0.6195, 0.3298, 0.6991], ["O", 0.914, 0.8602, 0.9894], ["O", 0.2745, 0.0084, 0.885], ["O", 0.0399, 0.2022, 0.974], ["Si", 0.4662, 0.4344, 0.4911], ["O", 0.6354, 0.981, 0.9068], ["O", 0.2181, 0.5286, 0.6621], ["Si", 0.897, 0.0215, 0.6765], ["Si", 0.8496, 0.4979, 0.7508], ["Si", 0.8798, 0.5423, 0.8337], ["O", 0.4561, 0.0965, 0.6976], ["O", 0.8918, 0.6979, 0.4772], ["O", 0.0576, 0.8837, 0.8923]]}, "definitions": "The barrier for holes is the channel's valence edge less the insulator's, and that for electrons is the insulator's conduction edge less the channel's. By our own rule, the glass's valence edge passes over one filled level for every 20 anions, which in oxides usually puts it 0.2 to 0.7 eV under the highest, and with nitrogen can put it further. Its conduction edge passes over up to as many empty levels that are spread over fewer than ten atoms.", "run_times": ["r²SCAN and HSE06 on the channel's crystal in our DFT code (8 atoms): 26 s on 16 vCPUs (Intel Xeon).", "melt, quench and vibrations of the glass with PET-MAD, 6 runs (116 atoms): 2,373 to 3,043 s each on 4 vCPUs (AMD EPYC).", "r²SCAN relaxation of the glass in our DFT code, 6 runs (116 atoms): 282 to 1,093 s each on 16 vCPUs (AMD EPYC, Intel Xeon).", "levels of the glass in our DFT code, once with HSE06 and twice with dielectric-dependent PBE0, 6 runs (116 atoms): 269 to 482 s each on 16 vCPUs (AMD EPYC, Intel Xeon).", "melt and quench of the insulator on the channel with PET-MAD, 10 runs (231 atoms): 1,074 to 1,329 s each on 16 vCPUs (AMD EPYC).", "r²SCAN relaxation of the stack in our DFT code, 10 runs (231 atoms): 132 to 543 s each on 16 vCPUs (AMD EPYC, Intel Xeon)."]}